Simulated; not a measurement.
{"formula": "CaNiGeH", "space_group": "P4/nmm", "property": "Bader charges", "method": {"name": "r²SCAN, with Bader's analysis of the density", "program": "our DFT code", "known_error": "In our tests on over 100 crystals, our DFT code's and VASP's mean charges of an element differed by 0.01 e in the median, and by about 0.3 e at most, in perchlorates, where our DFT code's match a calculation with all the electrons."}, "notes": ["A Bader charge is not an oxidation state: in a salt it's usually smaller, and in an alloy it also counts how the atoms share the space.", "Our own script averages the atoms' charges, and gives any maximum of the density on a bond between two like atoms of a non-metal or metalloid to those atoms.", "Electrons between the atoms, as in an electride, count as an atom's unless the density has a maximum there."], "structure": {"origin_choice": 2, "cell": {"a": 3.961, "c": 7.806}, "sites": [["Ca", "2c", 0.25, 0.25, 0.3479], ["Ni", "2a", 0.75, 0.25, 0], ["Ge", "2c", 0.25, 0.25, 0.8452], ["H", "2b", 0.75, 0.25, 0.5]], "relaxed_in": "r²SCAN", "starting_structure": "a measured one from the Crystallography Open Database"}, "values": {"mean_charges_e": {"Ca": 1.45, "Ni": -0.28, "Ge": -0.42, "H": -0.75}, "mean_basin_volumes_Å3": {"Ca": 13.5, "Ni": 14.5, "Ge": 22.4, "H": 10.8}}, "ground_state": {"method": "r²SCAN", "program": "our DFT code", "energy_above_hull_meV_per_atom": 30, "magnetic_order": "none"}, "run_times": {"this_property": ["Our DFT code, r²SCAN single point with Bader charges (8 atoms, 810 k-points): 22 s on 4 vCPUs (AMD EPYC)."]}}